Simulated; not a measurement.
{"formula": "OsSbSe", "space_group": "P2_1/c", "property": "refractive index and optical absorption", "method": {"name": "r²SCAN by independent particles, moved to HSE06's gap, without excitons, local fields, phonons or spin–orbit coupling", "program": "dft", "known_error": "In our tests on 54 crystals with direct gaps over 1.2 eV, it missed the refractive index measured below the gap by 3% on average, while Abbe numbers were about a quarter too high, and absorption near the edge was often only half the measured."}, "notes": ["If p, d or f levels of Os and Sb form a band edge, spin–orbit coupling mixes them, which can brighten a weak or forbidden transition, though not one that parity forbids, and can shrink the spread between polarisations.", "The onsets share the error of HSE06's gap. In our tests on 13 compounds of Ru, Rh or Os without moments, to which it gave under 2.3 eV, HSE06's gap was always wider than the measured one, by 0.35 eV on average.", "Coordinates of k are in the reciprocal axes of the conventional cell.", "The remaining notes are on the crystal's structure and ground state.", "The gap in r²SCAN is typically 20 to 30% too narrow, by our tests.", "With spin–orbit coupling a gap in r²SCAN is usually too narrow, so it needn't be nearer the real one than the gap without."], "caution": "Some of these results are doubtful; see the notes after them.", "values": {"refractive_index_at_long_wavelengths": 3.85, "electronic_permittivity": 14.8, "refractive_index_at_589_nm": 5.07, "refractive_index_at_589_nm_by_polarisation": {"along a": 4.61, "perpendicular to the ab plane": 5.05, "along b": 5.54}, "birefringence_at_long_wavelengths": 0.199, "birefringence_at_589_nm": 0.937, "abbe_number": null, "onset_of_direct_absorption_at_1_per_μm_eV": 1.93, "onset_above_band_gap_eV": 0.14, "onset_of_direct_absorption_at_10_per_μm_eV": 2.09, "direct_absorption_at_589_nm_per_μm": 11, "efficiency_of_an_ideal_solar_cell_0.5_μm_thick_by_direct_absorption_percent": 21.8}, "structure": {"cell": {"a": 6.414, "b": 6.338, "c": 6.454, "beta": 112.8}, "sites": [["Os", "4e", 0.2131, 0.0053, 0.2001], ["Sb", "4e", 0.3553, 0.635, 0.121], ["Se", "4e", 0.1502, 0.1331, 0.8175]], "relaxed_in": "r²SCAN", "starting_structure": "a calculated one from the Materials Project"}, "ground_state": {"method": "r²SCAN", "program": "dft", "energy_above_hull_meV_per_atom": 0, "magnetic_order": "none"}, "notes_on_the_results": {"notes": ["Every transition is moved up by 0.55 eV, which makes the least direct gap 1.93 eV, as in HSE06. The band gap in HSE06 is 1.79 eV, and without phonons nothing is absorbed between the two.", "The transition across r²SCAN's least direct gap, at a point near k = (0.14, 0.32, 0.13), is weak: its Kane energy 2|p|²/m is 0.22 eV, as a mean over polarisations. The first transition at that point whose mean Kane energy is 1 eV or more lies 1.53 eV higher.", "Some polarisation reaches 1 per μm at 1.93 eV, and at 2.13 eV all of them do, a spread of 0.19 eV. The first polarisation lies along b and the last at 4° from a, 90° apart.", "Up to 9 eV, the mean ε₂, smoothed, has a peak of 24 at 3.9 eV.", "Light of 589 nm lies above the direct gap, so the index there is the real part of a complex one, which we haven't tested and which can change fast with the wavelength. The mean index doesn't rise from 656 nm to 486, where it is 4.61 and 4.55, so it has no Abbe number.", "Sunlight (AM1.5G) offers 19.8 mA/cm² above the band gap of 1.79 eV, of which a film 500 nm thick on a mirror, with no reflection at its front, absorbs 15.9 by direct transitions. With only the radiative loss of a perfect absorber with that gap, a film's efficiency would be 21.8%.", "Spin–orbit coupling, which is left out, narrows the least direct gap by 0.10 eV, and may move the onsets by as much."]}, "run_times": {"this_property": ["HSE06 single point with band energies (12 atoms, 72 k-points, bands at 10 k-points): 60 s on 16 vCPUs (AMD EPYC).", "r²SCAN single point with independent-particle optics, 2 runs (12 atoms, 72 k-points): 23 s (1 k-point for the optics, 38 empty bands) and 7.9 min (67 empty bands) on 4 vCPUs (AMD EPYC).", "Together these used 49 vCPU-minutes."]}}